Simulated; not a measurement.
{"formula": "LaCuSe2", "space_group": "P2_1/c", "property": "Seebeck coefficient against doping and temperature", "of": {"carriers": "holes"}, "method": {"name": "Boltzmann equation at a constant relaxation time, on r²SCAN's bands with spin–orbit coupling", "program": "The DFT code and BoltzTraP2 26.3.1", "known_error": "In our only tests with gaps over 1 eV in r²SCAN, on three oxides and TiCoSb, whose gaps reach 2.2 eV, it fell short of all 14 measured coefficients, typically by a third."}, "notes": ["BoltzTraP2 interpolated the bands from 182 k-points that symmetry leaves distinct, and misses further points near the edges by about 1 meV.", "Each mass is that of one parabolic band with as many holes and the same conductivity or Seebeck coefficient.", "The values without an axis are for grains of all orientations side by side. In so low a symmetry the axes are the conductivity's principal ones, which are found anew at each doping and temperature.", "While one sign of carrier conducts, the coefficient depends on how the relaxation time changes with energy, and not on its length. The second set of values has scattering in proportion to the density of states, which in doped crystals missed measurements by more, nearly always falling short, and sometimes had the wrong sign.", "Doping only moves the Fermi level in the static crystal's bands, which is crude at 10²¹ per cm³. Phonon drag and polarons are left out, and whether the crystal can be so doped or so heated isn't calculated.", "The remaining notes are on the crystal's structure and ground state.", "r²SCAN puts Cu's and Ag's filled d levels too high, so such a compound's gap is typically 0.6 to 1.1 eV too narrow, and can close."], "caution": "Some of these results are doubtful; see the notes after them.", "values": {"net_doping_per_cm3": [1e+18, 1e+19, 1e+20, 1e+21], "seebeck_coefficient_microvolt_per_K": {"300 K": [418, 228, 83, 44], "600 K": [532, 337, 168, 81], "900 K": [614, 422, 240, 112]}, "seebeck_coefficient_with_scattering_by_density_of_states_microvolt_per_K": {"300 K": [353, 166, 28, -18], "600 K": [449, 254, 78, -20], "900 K": [512, 320, 133, -4]}, "seebeck_coefficient_by_axis_microvolt_per_K": {"best conducting": {"300 K": [414, 223, 72, 39], "600 K": [515, 319, 146, 70], "900 K": [591, 398, 216, 99]}, "second": {"300 K": [430, 240, 97, 63], "600 K": [547, 352, 178, 110], "900 K": [620, 427, 300, 139]}, "third": {"300 K": [419, 231, 109, 23], "600 K": [580, 387, 229, 58], "900 K": [669, 485, 240, 95]}}, "conductivity_over_relaxation_time_1e18_per_ohm_m_s": {"300 K": [0.057, 0.55, 4.3, 21], "600 K": [0.043, 0.42, 3.5, 19], "900 K": [0.03, 0.3, 2.7, 17]}, "conductivity_over_relaxation_time_by_axis_1e18_per_ohm_m_s": {"best conducting": {"300 K": [0.12, 1.1, 8.3, 28], "600 K": [0.082, 0.8, 6.3, 26], "900 K": [0.053, 0.51, 4.4, 23]}, "second": {"300 K": [0.032, 0.31, 2.8, 22], "600 K": [0.027, 0.27, 2.4, 19], "900 K": [0.02, 0.2, 1.8, 17]}, "third": {"300 K": [0.022, 0.21, 1.8, 14], "600 K": [0.02, 0.2, 1.9, 12], "900 K": [0.019, 0.18, 1.8, 11]}}, "undoped_seebeck_coefficient_microvolt_per_K": {"600 K": -3, "900 K": -33}, "undoped_seebeck_coefficient_with_scattering_by_density_of_states_microvolt_per_K": {"600 K": -61, "900 K": -56}, "undoped_seebeck_coefficient_by_axis_microvolt_per_K": {"best conducting": {"600 K": 225, "900 K": 159}, "second": {"600 K": -585, "900 K": -368}, "third": {"600 K": 302, "900 K": 106}}, "undoped_conductivity_over_relaxation_time_1e18_per_ohm_m_s": {"600 K": 4.1e-05, "900 K": 0.0033}, "undoped_conductivity_over_relaxation_time_by_axis_1e18_per_ohm_m_s": {"best conducting": {"600 K": 6.5e-05, "900 K": 0.0047}, "second": {"600 K": 3.6e-05, "900 K": 0.0034}, "third": {"600 K": 2e-05, "900 K": 0.0018}}, "undoped_carriers_of_each_sign_per_cm3": {"600 K": 470000000000000.0, "900 K": 5.3e+16}, "fermi_level_below_the_valence_band_top_eV": {"300 K": [-0.06, 0.01, 0.11, 0.31], "600 K": [-0.19, -0.07, 0.08, 0.29], "900 K": [-0.36, -0.18, 0.01, 0.25]}, "conductivity_mass_in_electron_masses": {"300 K": [0.49, 0.51, 0.65, 1.3], "600 K": [0.66, 0.67, 0.8, 1.5], "900 K": [0.93, 0.94, 1.0, 1.7]}, "seebeck_mass_in_electron_masses": {"300 K": [0.56, 0.56, 0.62, 1.5], "600 K": [0.67, 0.68, 0.78, 1.4], "900 K": [0.88, 0.89, 0.97, 1.4]}, "highest_power_factor_over_relaxation_time_1e10_W_per_m_K2_s": {"300 K": 4.2, "600 K": 13, "900 K": 21}, "doping_at_that_power_factor_per_cm3": {"300 K": 7e+20, "600 K": 7e+20, "900 K": 7e+20}, "seebeck_coefficient_at_that_power_factor_microvolt_per_K": {"300 K": 49, "600 K": 92, "900 K": 132}, "with_a_coefficient_of_at_least_100_microvolt_per_K": {"highest_power_factor_over_relaxation_time_1e10_W_per_m_K2_s": {"300 K": 3.4, "600 K": 13}, "doping_at_that_power_factor_per_cm3": {"300 K": 3e+19, "600 K": 5e+20}, "seebeck_coefficient_at_that_power_factor_microvolt_per_K": {"300 K": 144, "600 K": 101}}, "gap_of_these_bands_eV": 1.17}, "structure": {"cell": {"a": 6.853, "b": 7.596, "c": 7.24, "beta": 97.26}, "sites": [["La", "4e", 0.191, 0.0503, 0.2999], ["Cu", "4e", 0.4314, 0.6571, 0.452], ["Se", "4e", 0.0901, 0.7249, 0.4985], ["Se", "4e", 0.4088, 0.1144, 0.7229]], "relaxed_in": "r²SCAN", "starting_structure": "a measured one from the Crystallography Open Database"}, "ground_state": {"method": "r²SCAN", "program": "dft", "energy_above_hull_meV_per_atom": 0, "magnetic_order": "none"}, "notes_on_the_results": {"notes": ["The bands have a gap of 1.17 eV, against a gap of 1.20 eV without spin–orbit coupling. r²SCAN puts empty f bands too low and filled ones too high, so these results would be unreliable if the narrow f bands of La lay near a band edge, which this calculation doesn't tell.", "Within 0.3 eV of their top, the valence bands have maxima at Γ (one valley) and at Γ (one valley, 0.19 eV lower).", "The undoped values hang on the gap, and the coefficient above all on the assumption that electrons and holes have the same relaxation time. At 600 and 900 K they hold only for a perfect crystal, since a real one's defects can outnumber so few carriers. At 600 K the coefficient can be tens of μV/K off, since the sums count no state over 18 kT from the Fermi level. At 300 K the gap is too wide for the sums to give them.", "The highest power factor is sought among the dopings of 10¹⁷ to 10²¹ per cm³ that give the coefficient the carriers' own sign, and leave the Fermi level within 0.5 eV of the gap. At 300 and 600 K its coefficient is under 100 μV/K in size, so the carriers' own conduction of heat would leave a poor thermoelectric."]}, "run_times": {"this_property": ["r²SCAN+SOC single point with band energies, 3 runs (16 atoms, 36 k-points): from 38 s (bands at 40 k-points) to 1.7 min (bands at 108 k-points) on 16 vCPUs (AMD EPYC), summing to 3.2 min.", "BoltzTraP2, band interpolation and Boltzmann transport (16 atoms, 16 bands, 182 irreducible k-points): 5 s on 4 vCPUs (AMD EPYC).", "BoltzTraP2, band interpolation and search for valleys (16 atoms, 16 bands, 182 irreducible k-points): 2 s on 4 vCPUs (AMD EPYC).", "Together these used 51 vCPU-minutes."]}}